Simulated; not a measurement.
{"series": "Core levels after adsorption of ZrCl4 on the bare (100) faces of cubic nitrides and carbides", "what_changes": "the compound", "about": "These values are gathered from the members' own records, and the series may have further members that aren't given here. A pair of members is compared in the methods that have both. The methods disagree on it if two put it in opposite orders, each by more than any stated margin, and it's otherwise too close to tell if one is within that margin. Signs are counted likewise. A percentage is null where the mean size is within the margin. Agreement between methods doesn't show that they're right.", "quantities": [{"quantity": "Zr 3d5/2 binding energy from the Fermi level, in eV", "methods_and_checks": ["Plane-wave PAW DFT in VASP 6.6.1, as the difference of total energies with and without a core hole, corrected on a surface for the hole's periodic images. Each functional takes the same structure, which r²SCAN+rVV10 in our DFT code relaxed, mostly from a learned potential's proposal. Each element's binding energies are tied to one measured line, so the functionals' agreement on their size shows little, and it's their changes between members that test them. The runs have a frozen core, and on our test molecules r²SCAN's 2p shifts of Al, Si, P and S were on average 6 to 7% larger than all-electron PySCF's, by up to 0.6 eV, and some metals' were off by as large a share or more. A small shift whose initial- and final-state parts nearly cancel can be off by a larger one. A member with unlike atoms of an element gives the sort that its note names. Unless the quantity names an element, that atom can be of another element from one member to the next, as the one that binds comes first. Outside metals each face has its own zero, its vacuum level, so a change of binding energy between faces includes that of their potentials, and spectra wouldn't show it as it stands. Members can differ in their site and coverage, and their own records have the known errors."], "members": [{"member": "bare TiN(100)", "note": "3d5/2 of Zr in ZrCl4, bonded to 4 Cl, and to N of the surface; its sort is unchecked against measurements", "r²SCAN": 180.47, "RPBE": 180.32, "PBEsol": 180.28}, {"member": "bare cubic TaN(100), distorted", "note": "3d5/2 of Zr in ZrCl4, bonded to 4 Cl, and to N and 2 Ta of the surface; its own record has a doubt; its sort is unchecked against measurements. Here the slab is probably too thin or too distorted, so Ta's lines may be off by 0.8 eV, which can be most of a shift, and others are less sure.", "r²SCAN": 179.97, "RPBE": 179.88, "PBEsol": 179.87}], "agreement": {"margin": 0.1, "all methods": {"on_each_member's_sign": {"agree": 2, "disagree": 0}, "on_each_pair's_order": {"agree": 1, "disagree": 0}}, "RPBE against r²SCAN": {"on_each_member's_sign": {"agree": 2, "disagree": 0}, "on_each_pair's_order": {"agree": 1, "disagree": 0}, "mean_difference": -0.12, "mean_absolute_difference_as_percent_of_the_mean_size": 0.1, "mean_absolute_difference_in_changes_between_members_as_percent_of_their_mean_size": 12.0}, "PBEsol against r²SCAN": {"on_each_member's_sign": {"agree": 2, "disagree": 0}, "on_each_pair's_order": {"agree": 1, "disagree": 0}, "mean_difference": -0.145, "mean_absolute_difference_as_percent_of_the_mean_size": 0.1, "mean_absolute_difference_in_changes_between_members_as_percent_of_their_mean_size": 18.0}}}, {"quantity": "shift from free ZrCl4's Zr bonded to 4 Cl, in eV", "methods_and_checks": ["Plane-wave PAW DFT in VASP 6.6.1, as the difference of total energies with and without a core hole, corrected on a surface for the hole's periodic images. Each functional takes the same structure, which r²SCAN+rVV10 in our DFT code relaxed, mostly from a learned potential's proposal. Each element's binding energies are tied to one measured line, so the functionals' agreement on their size shows little, and it's their changes between members that test them. The runs have a frozen core, and on our test molecules r²SCAN's 2p shifts of Al, Si, P and S were on average 6 to 7% larger than all-electron PySCF's, by up to 0.6 eV, and some metals' were off by as large a share or more. A small shift whose initial- and final-state parts nearly cancel can be off by a larger one. A member with unlike atoms of an element gives the sort that its note names. Unless the quantity names an element, that atom can be of another element from one member to the next, as the one that binds comes first. Outside metals each face has its own zero, its vacuum level, so a change of binding energy between faces includes that of their potentials, and spectra wouldn't show it as it stands. Members can differ in their site and coverage, and their own records have the known errors."], "members": [{"member": "bare TiN(100)", "note": "3d5/2 of Zr in ZrCl4, bonded to 4 Cl, and to N of the surface; counted from free ZrCl4's Zr bonded to 4 Cl; its sort is unchecked against measurements", "r²SCAN": -6.17, "RPBE": -6.04, "PBEsol": -5.77}, {"member": "bare cubic TaN(100), distorted", "note": "3d5/2 of Zr in ZrCl4, bonded to 4 Cl, and to N and 2 Ta of the surface; counted from free ZrCl4's Zr bonded to 4 Cl; its own record has a doubt; its sort is unchecked against measurements. Here the slab is probably too thin or too distorted, so Ta's lines may be off by 0.8 eV, which can be most of a shift, and others are less sure.", "r²SCAN": -6.1, "RPBE": -5.93, "PBEsol": -5.6}], "agreement": {"margin": 0.1, "all methods": {"on_each_member's_sign": {"agree": 2, "disagree": 0}, "on_each_pair's_order": {"agree": 0, "disagree": 0, "too_close_to_tell": 1}}, "RPBE against r²SCAN": {"on_each_member's_sign": {"agree": 2, "disagree": 0}, "on_each_pair's_order": {"agree": 0, "disagree": 0, "too_close_to_tell": 1}, "mean_difference": 0.15, "mean_absolute_difference_as_percent_of_the_mean_size": 2.4, "mean_absolute_difference_in_changes_between_members_as_percent_of_their_mean_size": null}, "PBEsol against r²SCAN": {"on_each_member's_sign": {"agree": 2, "disagree": 0}, "on_each_pair's_order": {"agree": 0, "disagree": 0, "too_close_to_tell": 1}, "mean_difference": 0.45, "mean_absolute_difference_as_percent_of_the_mean_size": 7.3, "mean_absolute_difference_in_changes_between_members_as_percent_of_their_mean_size": null}}}, {"quantity": "Cl 2p3/2 binding energy from the Fermi level, in eV", "methods_and_checks": ["Plane-wave PAW DFT in VASP 6.6.1, as the difference of total energies with and without a core hole, corrected on a surface for the hole's periodic images. Each functional takes the same structure, which r²SCAN+rVV10 in our DFT code relaxed, mostly from a learned potential's proposal. Each element's binding energies are tied to one measured line, so the functionals' agreement on their size shows little, and it's their changes between members that test them. The runs have a frozen core, and on our test molecules r²SCAN's 2p shifts of Al, Si, P and S were on average 6 to 7% larger than all-electron PySCF's, by up to 0.6 eV, and some metals' were off by as large a share or more. A small shift whose initial- and final-state parts nearly cancel can be off by a larger one. A member with unlike atoms of an element gives the sort that its note names. Unless the quantity names an element, that atom can be of another element from one member to the next, as the one that binds comes first. Outside metals each face has its own zero, its vacuum level, so a change of binding energy between faces includes that of their potentials, and spectra wouldn't show it as it stands. Members can differ in their site and coverage, and their own records have the known errors."], "members": [{"member": "bare TiN(100)", "note": "2p3/2 of Cl in ZrCl4, bonded to Zr, and to Ti of the surface; its sort is unchecked against measurements", "r²SCAN": 199.47, "RPBE": 199.39, "PBEsol": 199.38}, {"member": "bare cubic TaN(100), distorted", "note": "2p3/2 of Cl in ZrCl4, bonded to Zr, and to Ta of the surface; its own record has a doubt; its sort is unchecked against measurements. Here the slab is probably too thin or too distorted, so Ta's lines may be off by 0.8 eV, which can be most of a shift, and others are less sure.", "r²SCAN": 199.67, "RPBE": 199.63, "PBEsol": 199.62}], "agreement": {"margin": 0.1, "all methods": {"on_each_member's_sign": {"agree": 2, "disagree": 0}, "on_each_pair's_order": {"agree": 1, "disagree": 0}}, "RPBE against r²SCAN": {"on_each_member's_sign": {"agree": 2, "disagree": 0}, "on_each_pair's_order": {"agree": 1, "disagree": 0}, "mean_difference": -0.06, "mean_absolute_difference_as_percent_of_the_mean_size": 0.0, "mean_absolute_difference_in_changes_between_members_as_percent_of_their_mean_size": 20.0}, "PBEsol against r²SCAN": {"on_each_member's_sign": {"agree": 2, "disagree": 0}, "on_each_pair's_order": {"agree": 1, "disagree": 0}, "mean_difference": -0.07, "mean_absolute_difference_as_percent_of_the_mean_size": 0.0, "mean_absolute_difference_in_changes_between_members_as_percent_of_their_mean_size": 20.0}}}, {"quantity": "shift from free ZrCl4's Cl bonded to Zr, in eV", "methods_and_checks": ["Plane-wave PAW DFT in VASP 6.6.1, as the difference of total energies with and without a core hole, corrected on a surface for the hole's periodic images. Each functional takes the same structure, which r²SCAN+rVV10 in our DFT code relaxed, mostly from a learned potential's proposal. Each element's binding energies are tied to one measured line, so the functionals' agreement on their size shows little, and it's their changes between members that test them. The runs have a frozen core, and on our test molecules r²SCAN's 2p shifts of Al, Si, P and S were on average 6 to 7% larger than all-electron PySCF's, by up to 0.6 eV, and some metals' were off by as large a share or more. A small shift whose initial- and final-state parts nearly cancel can be off by a larger one. A member with unlike atoms of an element gives the sort that its note names. Unless the quantity names an element, that atom can be of another element from one member to the next, as the one that binds comes first. Outside metals each face has its own zero, its vacuum level, so a change of binding energy between faces includes that of their potentials, and spectra wouldn't show it as it stands. Members can differ in their site and coverage, and their own records have the known errors."], "members": [{"member": "bare TiN(100)", "note": "2p3/2 of Cl in ZrCl4, bonded to Zr, and to Ti of the surface; counted from free ZrCl4's Cl bonded to Zr; its sort is unchecked against measurements", "r²SCAN": -3.82, "RPBE": -3.88, "PBEsol": -3.72}, {"member": "bare cubic TaN(100), distorted", "note": "2p3/2 of Cl in ZrCl4, bonded to Zr, and to Ta of the surface; counted from free ZrCl4's Cl bonded to Zr; its own record has a doubt; its sort is unchecked against measurements. Here the slab is probably too thin or too distorted, so Ta's lines may be off by 0.8 eV, which can be most of a shift, and others are less sure.", "r²SCAN": -3.05, "RPBE": -3.08, "PBEsol": -2.9}], "agreement": {"margin": 0.1, "all methods": {"on_each_member's_sign": {"agree": 2, "disagree": 0}, "on_each_pair's_order": {"agree": 1, "disagree": 0}}, "RPBE against r²SCAN": {"on_each_member's_sign": {"agree": 2, "disagree": 0}, "on_each_pair's_order": {"agree": 1, "disagree": 0}, "mean_difference": -0.045, "mean_absolute_difference_as_percent_of_the_mean_size": 1.3, "mean_absolute_difference_in_changes_between_members_as_percent_of_their_mean_size": 3.9}, "PBEsol against r²SCAN": {"on_each_member's_sign": {"agree": 2, "disagree": 0}, "on_each_pair's_order": {"agree": 1, "disagree": 0}, "mean_difference": 0.125, "mean_absolute_difference_as_percent_of_the_mean_size": 3.6, "mean_absolute_difference_in_changes_between_members_as_percent_of_their_mean_size": 6.5}}}, {"quantity": "shift from the substrate's own line, of a surface atom that the species has changed, in eV", "methods_and_checks": ["Plane-wave PAW DFT in VASP 6.6.1, as the difference of total energies with and without a core hole, corrected on a surface for the hole's periodic images. Each functional takes the same structure, which r²SCAN+rVV10 in our DFT code relaxed, mostly from a learned potential's proposal. Each element's binding energies are tied to one measured line, so the functionals' agreement on their size shows little, and it's their changes between members that test them. The runs have a frozen core, and on our test molecules r²SCAN's 2p shifts of Al, Si, P and S were on average 6 to 7% larger than all-electron PySCF's, by up to 0.6 eV, and some metals' were off by as large a share or more. A small shift whose initial- and final-state parts nearly cancel can be off by a larger one. A member with unlike atoms of an element gives the sort that its note names. Unless the quantity names an element, that atom can be of another element from one member to the next, as the one that binds comes first. Outside metals each face has its own zero, its vacuum level, so a change of binding energy between faces includes that of their potentials, and spectra wouldn't show it as it stands. Members can differ in their site and coverage, and their own records have the known errors."], "members": [{"member": "bare TiN(100)", "note": "2p3/2 of surface Ti bonded to 5 N, and to Cl of the species; its sort is unchecked against measurements", "r²SCAN": 0.09, "RPBE": 0.07, "PBEsol": 0.07}, {"member": "bare cubic TaN(100), distorted", "note": "4f7/2 of surface Ta bonded to 5 N, and to Cl and Zr of the species; its own record has a doubt; its sort is unchecked against measurements. Here the slab is probably too thin or too distorted, so Ta's lines may be off by 0.8 eV, which can be most of a shift, and others are less sure.", "r²SCAN": -0.2, "RPBE": -0.2, "PBEsol": -0.2}], "agreement": {"margin": 0.1, "all methods": {"on_each_member's_sign": {"agree": 1, "disagree": 0, "too_close_to_tell": 1}, "on_each_pair's_order": {"agree": 1, "disagree": 0}}, "RPBE against r²SCAN": {"on_each_member's_sign": {"agree": 1, "disagree": 0, "too_close_to_tell": 1}, "on_each_pair's_order": {"agree": 1, "disagree": 0}, "mean_difference": -0.01, "mean_absolute_difference_as_percent_of_the_mean_size": 6.9, "mean_absolute_difference_in_changes_between_members_as_percent_of_their_mean_size": 6.9}, "PBEsol against r²SCAN": {"on_each_member's_sign": {"agree": 1, "disagree": 0, "too_close_to_tell": 1}, "on_each_pair's_order": {"agree": 1, "disagree": 0}, "mean_difference": -0.01, "mean_absolute_difference_as_percent_of_the_mean_size": 6.9, "mean_absolute_difference_in_changes_between_members_as_percent_of_their_mean_size": 6.9}}}]}